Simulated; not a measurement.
{"formula": "SrCu2Al2", "space_group": "P4/nmm", "property": "electric field gradients and quadrupole couplings", "method": {"name": "r²SCAN", "program": "dft", "known_error": "In our tests on 74 crystals, 83 quadrupole couplings of various elements lay typically 10% from the measured ones, and within 25% four times in five, though small ones can be far off."}, "notes": ["The gradients are for atoms at rest. Vzz is the tensor's principal value of largest size. A coupling is the size of eQVzz/h, for the isotope's tabulated quadrupole moment Q (Stone, IAEA, INDC(NDS)-0833, 2021). A site's number counts its element's sites in the structure's order."], "caution": "Some of these results are doubtful; see the notes after them.", "values": {"sites": {"Sr": {"Vzz_1e21_V_per_m2": 0.98, "asymmetry": 0.0, "isotope": "87Sr", "quadrupole_coupling_size_MHz": 7.2, "highest_NQR_line_MHz": 1.2}, "Cu1": {"Vzz_1e21_V_per_m2": 1.34, "asymmetry": 0.0, "Vzz_axis": "along c", "isotope": "63Cu", "quadrupole_coupling_size_MHz": 7.13, "highest_NQR_line_MHz": 3.57}, "Cu2": {"Vzz_1e21_V_per_m2": 0.18, "asymmetry": 0.0, "Vzz_axis": "along c (towards a neighbouring Al)", "isotope": "63Cu", "quadrupole_coupling_size_MHz": 0.975, "highest_NQR_line_MHz": 0.488}, "Al1": {"Vzz_1e21_V_per_m2": -0.66, "asymmetry": 0.0, "isotope": "27Al", "quadrupole_coupling_size_MHz": 2.36, "highest_NQR_line_MHz": 0.707}, "Al2": {"Vzz_1e21_V_per_m2": 0.46, "asymmetry": 0.0, "isotope": "27Al", "quadrupole_coupling_size_MHz": 1.64, "highest_NQR_line_MHz": 0.493}}}, "structure": {"origin_choice": 2, "cell": {"a": 4.307, "c": 10.355}, "sites": [["Sr", "2c", 0.25, 0.25, 0.2464], ["Cu", "2a", 0.75, 0.25, 0], ["Cu", "2c", 0.25, 0.25, 0.6307], ["Al", "2b", 0.75, 0.25, 0.5], ["Al", "2c", 0.25, 0.25, 0.8845]], "relaxed_in": "r²SCAN", "starting_structure": "a calculated one from the Alexandria database"}, "ground_state": {"method": "r²SCAN", "program": "dft", "energy_above_hull_meV_per_atom": 83, "magnetic_order": "none"}, "notes_on_the_results": {"notes": ["At Cu2, a coarser mesh of k-points changes the gradient by 24%.", "By Löwdin's projections, Cu1's d orbitals hold 9.72 electrons, and dxy + dx²−y² − (dxz + dyz)/2 − dz² is −0.01, with z along the axis of Vzz; Cu2's d orbitals hold 9.71 electrons, and dxy + dx²−y² − (dxz + dyz)/2 − dz² is −0.01, with z along the axis of Vzz. These counts move charge from anions to cations, so they compare only between sites with like neighbours, and to about 0.03 electron. A positive imbalance makes Vzz more positive, but uneven p orbitals, which aren't counted, often outweigh it.", "At Sr, Al1 and Al2, a coarser mesh of k-points may change the gradient by up to a quarter, or by 0.04 × 10²¹ V/m² where it is small.", "The remaining notes are on the crystal's structure and ground state.", "Another structure of this formula, one from OQMD in space group I4/mmm, lies 14 meV per atom below the crystal."]}, "run_times": {"this_property": ["r²SCAN single point with electric field gradients (10 atoms, 2,048 k-points): 9 s on 16 vCPUs (AMD EPYC).", "r²SCAN single point with electric field gradients (10 atoms, 968 k-points): 30 s on 4 vCPUs (Intel Xeon).", "r²SCAN single point (10 atoms, 486 k-points): 34 s on 4 vCPUs (Intel Xeon).", "Together these used 6.7 vCPU-minutes."]}}